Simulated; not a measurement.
{"film": "amorphous In–Ga–Zn oxide (In:Ga:Zn = 2:1:1)", "defect": "one added H", "series": "Added H atoms in amorphous In–Ga–Zn oxide (In:Ga:Zn = 2:1:1), from site to site", "method": "Plane-wave PAW DFT in our DFT code, at the one k-point (¼, ¼, ¼) and at the film's own fixed lattice. r²SCAN found the structures, with the middle of a smooth cutoff at 330 eV in the searches and then at 540 eV. HSE06, DD-PBE0 and HISS are single points at those structures, at 510 eV. DD-PBE0 has 1/ε∞ = 0.267 of exact exchange, by the film's calculated ε∞, and HISS is a double range-separated hybrid. An even number of electrons was relaxed without spin, and then tested for a lower magnetic state in r²SCAN, but in the hybrids only at saddles with a narrow gap. \"HSE06, relaxed\" is no single point, but has each structure converged again in HSE06. At each charge DFT relaxed starting structures about the site, and for a full shell that stayed there a learned potential proposed more. The lowest form at the site was taken, which needn't be the lowest in the cell. Where hops were searched, it then settled, step by step, into any lower minimum that it reaches with its electrons kept, either over less than 0.2 eV or, if that minimum is no hop away, by a way no higher than its lowest hop. Values are for the settled form unless they say otherwise. H was searched throughout one sphere, of radius 3.5 Å about an O, so its forms lie at different places. At +1 it's a hydroxyl. At −1 it was searched as H⁻ on metal, and separately as a hydroxyl beside two electrons that metals trap within 4.2 Å of the H, and a level takes the lower of those in each method unless it says otherwise. That second search mostly began by drawing two metals together as the O between them made way. It had no learned potential, hops or settling, so how fast its form arises is unknown, and charge 0 wasn't started from it. A hop moves an O or H by over 1.5 Å to another site, or changes what an H is bonded to. It keeps any trapped electrons at every minimum and saddle on its way, and in r²SCAN has a barrier back of at least 0.15 eV. Its barrier is r²SCAN's highest saddle over the start, with no zero-point energy or correction for images. Where it has several, those within 0.1 eV of that one were tested too, and some lower ones, as where its prefactor is large. Its rate adds the waiting time over any of them that lengthens the wait by a quarter or more in some method. An untested one may still be the slowest. A rate is along that one way, and counts no time in any minimum but the start. A hop's end may fall further. A single hop may be undone, so these aren't the activation energies of diffusion. Climbing-image nudged elastic bands (NEBs) ran towards the likeliest neighbouring minima. A saddle was sought at each hump, and any that converged was relaxed down both sides, until saddles, or NEBs with no hump, joined the two ends, or a few rounds had run. The lowest hops found are given, with each sort of end in turn. Rates are from harmonic transition-state theory with quantum modes and no thermal expansion, times Skodje and Truhlar's tunnelling factor for a parabolic barrier. A prefactor is one saddle's rate divided by exp(−barrier/kT), so it includes the zero-point energy, which the barrier leaves out. Every method's rate has r²SCAN's prefactor, in which any other mode within 15 cm⁻¹ of zero counts as 15. The modes are the whole cell's, at the lower cutoff. Structures and charges are r²SCAN's. In, Ga and Zn count as bonded to O within 2.65, 2.35 and 2.5 Å, and to H within 2.45, 2.2 and 2.25. A bond to O is broken or made if it passes that by 0.15 Å on both sides. Coordinates are in Å from the O, the vacant site, the H or the middle of two H.", "film's_making": "The film is modelled by 8 cubic, periodic and stoichiometric cells of 171 atoms, with no surface and no hydrogen of their own. A learned potential cooled each from a melt, at 10 K/ps from 1,900 to 700 K, at no pressure. r²SCAN relaxed the cells to zero pressure, though a cube keeps a shear stress of about 1 GPa, and aged them: it put a vacancy (neutral, and +2) or a proton at each O, or a hydride beside each metal atom, relaxed, undid that and relaxed again, and kept any form that was over 0.04 eV lower with no O–O or metal–metal bond. A wider search can still find lower ones. A sputtered or ALD film isn't made so, and its structure may differ.", "known_errors": "At 34 sites r²SCAN's search was repeated with twice the effort and another seed. Of their 50 lowest barriers, 37 stayed within 0.05 eV. The rest moved by a median of 24%, and three several-fold, mostly as the defect began in another form. At the full cutoff and with opposite finite differences, 12 hops' r²SCAN prefactors moved by 0.08 of a decade (root mean square; 20%), but the harmonic approximation itself wasn't tested. Converged again in cells eight times as large, in r²SCAN at the lower cutoff, 61 barriers moved by 0.10 eV (root mean square; 12% of their mean), and most where the defect rearranges the film widely. Nine more had saddles whose filled level lay over r²SCAN's conduction edge or within 0.3 eV of it, and at least four of those ionised. Even with their electrons kept at the defect, the nine fell by 25% on average (17% in HSE06 at those structures), and two by over 75%. At the same structures, 31 r²SCAN barriers differed in VASP by 0.05 eV (root mean square; 6%). Against the RPA at the same structures, 36 barriers of defects with H were on average 12% lower in r²SCAN, and 7 to 8% in HSE06 and DD-PBE0, while HISS's scattered by 12%. For 24 of bare vacancies, the root mean square difference was 5% in HSE06 and DD-PBE0, 10% in r²SCAN and 14% in HISS. ", "lab_check": "We found no measurement of single hops in a film, or of H⁻'s, so only H⁺'s long-range diffusion was tested. For H⁺ in crystalline In₂O₃, HSE06's diffusivity at 450 °C was 6 times the measured one, within our bar of 30 times, but its activation energy was 44% (0.21 eV) too high, which misses our bar of 25%. In amorphous InGaZnO₄, HSE06's diffusivity (a geometric mean of eight cells) was off from four measured ones by a factor of 12 (from the logarithms' root mean square), within the bar of 30, being about 12 times too low at 100 °C and 19 times too high at 400. Its activation energy was 54% (0.44 eV) over the slope through those four, which misses the bar of 25%, and the other methods' were 46 to 68% over. The search was widened after the first comparison, in which HSE06 had a factor of 14 and 61%. The four are from one study, by way of a later paper's figure, of films rich in H whose ratio we took to be 1:1:1, and don't lie on one line: deuterium's slope up to 200 °C is 0.89 eV, and H's from 300 °C is 1.29. In crystalline ZnO, where we set no bar as measured slopes disagree, HSE06's diffusivity at 300 °C was about 85 times two measured ones, which traps may lower. Models of films' anneals and transistors' drift that were built on like calculations have missed their tests against measurements.", "cell": {"atoms": "In36 Ga18 Zn18 O99", "side_Å": 13.0, "film's_density_g/cm³": 6.1}, "site": "cell 3, site 140, an O that was chosen at random, apart from its cell's others", "charges": [{"charge": "+1", "start": {"hydrogen_is": "a hydroxyl", "hydrogen": [{"nearest_O_Å": 1.006, "next_O_Å": 1.6, "between_those_O_Å": 2.6, "nearest_O's_metals": "Zn at 1.97 Å (4 O), Zn at 2.02 Å (4 O), In at 2.24 Å (6 O)", "Bader_charge_e": 0.61}]}, "search": "21 relaxations at neighbouring places, 28 NEBs and 29 saddles", "hops": [{"hop": "the proton moves to another O", "saddles_on_the_way": 1, "H_moves_Å": [1.88], "film's_change": {"furthest_move": "Zn by 0.41 Å", "bonds_made": "1 Zn–O"}, "saddle": {"its_unstable_mode_moves_most": "H", "hydrogen": [{"nearest_O_Å": 1.203, "next_O_Å": 1.25, "between_those_O_Å": 2.4, "nearest_O's_metals": "Zn at 1.96 Å (4 O), Zn at 2.09 Å (4 O), In at 2.17 Å (6 O)", "Bader_charge_e": 0.6}], "atoms_within_3.5_Å_of_the_moving_H_xyz": "H 0.00 0.00 0.00; O 0.91 0.58 0.54; O -1.17 -0.15 -0.40; Zn -0.35 1.78 -0.63; O -0.11 -2.37 0.87; In 1.12 -0.92 2.09; Ga -1.84 -1.61 0.92; O 2.01 -1.01 -1.72; O -0.95 -0.49 2.62; Zn -1.85 1.17 1.84; O 0.27 1.66 -2.47; In 0.98 -2.68 -0.93; Zn 2.43 1.82 0.56; O -1.39 2.70 0.65; In -2.32 -1.03 -2.04; O 2.49 -2.00 0.78; Zn 1.22 -0.07 -3.13; O -0.60 -2.39 -2.44", "imaginary_wavenumber_cm⁻¹": 1016}, "end": {"hydrogen_is": "a hydroxyl", "hydrogen": [{"nearest_O_Å": 0.971, "next_O_Å": 2.36, "between_those_O_Å": 2.78, "nearest_O's_metals": "Zn at 2.08 Å (4 O), In at 2.19 Å (6 O), Ga at 2.19 Å (6 O)", "Bader_charge_e": 0.57}]}, "end_over_the_start_eV": {"r²SCAN": 0.29, "HSE06": 0.33, "DD-PBE0": 0.33, "HISS": 0.36}, "barrier_eV": {"r²SCAN": 0.78, "HSE06": 0.84, "DD-PBE0": 0.86, "HISS": 0.96, "HSE06, relaxed": 0.84}, "barrier's_range_across_methods": {"eV": 0.18, "percent_of_their_mean": 21}, "zero-point_change_eV": -0.16, "rates": {"100 °C": {"prefactor_THz": 2000.0, "log10_of_the_rate_per_second": {"r²SCAN": 4.7, "HSE06": 3.9, "DD-PBE0": 3.7, "HISS": 2.3, "HSE06, relaxed": 4.0}, "range_in_decades": 2.4, "H's_rate_over_D's": 5.1}, "250 °C": {"prefactor_THz": 450.0, "log10_of_the_rate_per_second": {"r²SCAN": 7.1, "HSE06": 6.6, "DD-PBE0": 6.4, "HISS": 5.4, "HSE06, relaxed": 6.6}, "range_in_decades": 1.7, "H's_rate_over_D's": 3.0}, "400 °C": {"prefactor_THz": 230.0, "log10_of_the_rate_per_second": {"r²SCAN": 8.5, "HSE06": 8.1, "DD-PBE0": 7.9, "HISS": 7.1, "HSE06, relaxed": 8.1}, "range_in_decades": 1.3, "H's_rate_over_D's": 2.3}}, "notes": ["At the end, relaxing in HSE06 led to another structure, with a move of 0.6 Å, so that has no value."]}, {"hop": "the proton moves to another O", "saddles_on_the_way": 1, "H_moves_Å": [2.47], "film's_change": {"furthest_move": "Zn by 1.18 Å", "move_over_0.5_Å": "1 Zn", "bonds_broken": "1 In–O and 1 Zn–O", "bonds_made": "1 In–O and 3 Zn–O"}, "saddle": {"its_unstable_mode_moves_most": "H", "hydrogen": [{"nearest_O_Å": 1.238, "next_O_Å": 1.25, "between_those_O_Å": 2.49, "nearest_O's_metals": "Zn at 1.94 Å (4 O), Zn at 2.02 Å (5 O), In at 2.43 Å (6 O)", "Bader_charge_e": 0.61}], "atoms_within_3.5_Å_of_the_moving_H_xyz": "H 0.00 0.00 0.00; O -0.56 -0.81 0.76; O 0.55 0.83 -0.75; Zn 0.95 -0.28 2.00; Zn -2.25 -0.51 -0.14; Ga -0.11 0.73 -2.44; O 2.16 -1.24 0.66; O -1.78 -0.20 -2.13; Ga 1.30 -2.65 -0.15; Zn 1.48 2.57 -0.59; O 0.27 1.52 2.63; O -0.04 -2.79 -1.43; Zn 3.24 0.01 -0.53", "imaginary_wavenumber_cm⁻¹": 1085}, "end": {"hydrogen_is": "a hydroxyl", "hydrogen": [{"nearest_O_Å": 0.972, "next_O_Å": 2.19, "between_those_O_Å": 3.1, "nearest_O's_metals": "Ga at 1.85 Å (4 O), Zn at 2.01 Å (4 O)", "Bader_charge_e": 0.6}]}, "end_over_the_start_eV": {"r²SCAN": 0.47, "HSE06": 0.55, "DD-PBE0": 0.56, "HISS": 0.68}, "barrier_eV": {"r²SCAN": 0.87, "HSE06": 1.04, "DD-PBE0": 1.07, "HISS": 1.31, "HSE06, relaxed": 1.05}, "barrier's_range_across_methods": {"eV": 0.43, "percent_of_their_mean": 41}, "zero-point_change_eV": -0.21, "rates": {"100 °C": {"prefactor_THz": 13000.0, "log10_of_the_rate_per_second": {"r²SCAN": 4.3, "HSE06": 2.1, "DD-PBE0": 1.7, "HISS": -1.5, "HSE06, relaxed": 1.9}, "range_in_decades": 5.8, "H's_rate_over_D's": 5.8}, "250 °C": {"prefactor_THz": 2200.0, "log10_of_the_rate_per_second": {"r²SCAN": 6.9, "HSE06": 5.3, "DD-PBE0": 5.1, "HISS": 2.7, "HSE06, relaxed": 5.2}, "range_in_decades": 4.2, "H's_rate_over_D's": 3.2}, "400 °C": {"prefactor_THz": 960.0, "log10_of_the_rate_per_second": {"r²SCAN": 8.4, "HSE06": 7.2, "DD-PBE0": 7.0, "HISS": 5.2, "HSE06, relaxed": 7.1}, "range_in_decades": 3.2, "H's_rate_over_D's": 2.4}}, "notes": ["At the end, relaxing in HSE06 led to another structure, with a move of 1.4 Å, so that has no value."]}, {"hop": "the proton moves to another O", "saddles_on_the_way": 2, "at_the_highest": "H turns on its O", "H_moves_Å": [3.25], "film's_change": {"furthest_move": "Zn by 1.21 Å", "move_over_0.5_Å": "1 Zn", "bonds_broken": "1 Zn–O", "bonds_made": "1 Zn–O"}, "saddle": {"its_unstable_mode_moves_most": "H", "hydrogen": [{"nearest_O_Å": 0.967, "next_O_Å": 1.99, "between_those_O_Å": 2.79, "nearest_O's_metals": "Zn at 1.95 Å (4 O), In at 2.18 Å (6 O), Zn at 2.36 Å (4 O)", "Bader_charge_e": 0.56}], "atoms_within_3.5_Å_of_the_moving_H_xyz": "H 0.00 0.00 0.00; O 0.96 0.09 -0.05; Zn -0.61 1.09 -1.50; O -1.50 -0.61 -1.15; In 1.04 -1.52 1.42; O -1.05 -0.98 1.85; Zn -2.06 0.67 1.08; O -1.44 2.13 -0.12; Zn 2.37 1.43 -0.15; Ga -1.96 -2.08 0.15; O -0.22 -2.87 0.13; O -0.01 1.90 2.67; O 1.87 -1.44 -2.42; O 0.16 1.14 -3.26; O 2.40 -2.51 0.05; O 2.21 -0.28 2.68"}, "end": {"hydrogen_is": "a hydroxyl", "hydrogen": [{"nearest_O_Å": 0.967, "next_O_Å": 2.6, "between_those_O_Å": 3.06, "nearest_O's_metals": "Zn at 2.03 Å (5 O), In at 2.26 Å (6 O), In at 2.40 Å (6 O)", "Bader_charge_e": 0.56}]}, "end_over_the_start_eV": {"r²SCAN": 0.14, "HSE06": 0.11, "DD-PBE0": 0.09, "HISS": 0.01, "HSE06, relaxed": 0.1}, "barrier_eV": {"r²SCAN": 0.98, "HSE06": 1.01, "DD-PBE0": 1.01, "HISS": 1.02, "HSE06, relaxed": 1.01}, "barrier's_range_across_methods": {"eV": 0.03, "percent_of_their_mean": 3}, "notes": ["It has no rates, as the start or the saddle has another imaginary mode, or the saddle none."]}]}, {"charge": "−1", "start": {"hydrogen_is": "H on metal", "hydrogen": [{"nearest_O_Å": 2.328, "its_metals": "In at 1.84 Å (5 O), Zn at 1.86 Å (4 O), Zn at 1.87 Å (4 O)", "Bader_charge_e": -0.46}]}, "search": "22 relaxations at neighbouring places, 17 NEBs and 15 saddles", "ionising": "It can give electrons to the conduction band, as it becomes a hydroxyl. In r²SCAN the lowest such way found has its top 0.90 eV over the start. That is only an upper bound, and has no rate, since the band lies well over its true edge at this k-point. That way is lower than any hop that was found at this charge, so in r²SCAN it would probably ionise first.", "hops": [{"hop": "H moves among the metals", "saddles_on_the_way": 1, "H_moves_Å": [3.52], "film's_change": {"furthest_move": "O by 0.74 Å", "move_over_0.5_Å": "6 O and 1 Zn", "bonds_broken": "1 In–O and 1 Zn–O", "bonds_made": "1 In–O, 1 Ga–O and 2 Zn–O"}, "saddle": {"its_unstable_mode_moves_most": "H", "hydrogen": [{"nearest_O_Å": 2.36, "its_metals": "Zn at 1.60 Å (3 O), Zn at 1.87 Å (4 O)", "Bader_charge_e": -0.37}], "atoms_within_3.5_Å_of_the_moving_H_xyz": "H 0.00 0.00 0.00; Zn 0.40 -1.53 0.27; Zn 1.38 0.79 -0.98; O 0.07 0.07 2.36; O 1.19 -1.09 -1.75; O 1.43 2.03 0.68; O -1.69 1.89 0.71; In -2.36 0.33 1.89; O -0.90 -2.87 0.50; In 2.10 0.54 2.15; O 0.84 2.35 -2.01; Ga -0.05 -1.05 -3.04; In -0.12 2.48 2.09; Zn -2.36 -2.27 -0.54; O 1.91 -2.90 0.23", "imaginary_wavenumber_cm⁻¹": 76}, "end": {"hydrogen_is": "H on metal", "hydrogen": [{"nearest_O_Å": 2.404, "its_metals": "Zn at 1.88 Å (4 O), Zn at 1.90 Å (4 O), In at 2.00 Å (4 O)", "Bader_charge_e": -0.47}]}, "end_over_the_start_eV": {"r²SCAN": 0.29, "HSE06": 0.37, "DD-PBE0": 0.39, "HISS": 0.54, "HSE06, relaxed": 0.36}, "barrier_eV": {"r²SCAN": 1.06, "HSE06": 1.23, "DD-PBE0": 1.25, "HISS": 1.45, "HSE06, relaxed": 1.23}, "barrier's_range_across_methods": {"eV": 0.39, "percent_of_their_mean": 31}, "zero-point_change_eV": -0.07, "rates": {"100 °C": {"prefactor_THz": 2.6, "log10_of_the_rate_per_second": {"r²SCAN": -1.9, "HSE06": -4.2, "DD-PBE0": -4.5, "HISS": -7.1, "HSE06, relaxed": -4.2}, "range_in_decades": 5.2, "H's_rate_over_D's": 1.2}, "250 °C": {"prefactor_THz": 1.7, "log10_of_the_rate_per_second": {"r²SCAN": 2.0, "HSE06": 0.4, "DD-PBE0": 0.2, "HISS": -1.7, "HSE06, relaxed": 0.4}, "range_in_decades": 3.7, "H's_rate_over_D's": 1.1}, "400 °C": {"prefactor_THz": 1.4, "log10_of_the_rate_per_second": {"r²SCAN": 4.2, "HSE06": 3.0, "DD-PBE0": 2.8, "HISS": 1.3, "HSE06, relaxed": 3.0}, "range_in_decades": 2.9, "H's_rate_over_D's": 1.1}}}, {"hop": "H moves among the metals", "saddles_on_the_way": 1, "H_moves_Å": [2.89], "film's_change": {"furthest_move": "O by 0.75 Å", "move_over_0.5_Å": "5 O and 1 Zn", "bonds_broken": "1 Zn–O", "bonds_made": "1 In–O and 1 Zn–O"}, "saddle": {"its_unstable_mode_moves_most": "H", "hydrogen": [{"nearest_O_Å": 2.117, "its_metals": "Zn at 1.59 Å (4 O), Zn at 1.82 Å (4 O), Zn at 2.20 Å (4 O)", "Bader_charge_e": -0.41}], "atoms_within_3.5_Å_of_the_moving_H_xyz": "H 0.00 0.00 0.00; Zn 1.53 -0.39 0.20; Zn -1.18 -0.27 1.36; O -1.83 1.07 -0.10; Zn -0.22 2.18 -0.08; O 0.32 -1.83 1.48; O 1.71 1.78 -0.13; Ga -1.99 0.38 -1.76; O 2.05 -1.74 -1.16; O -1.07 -0.98 -2.70; Ga -0.44 -3.22 0.61; O 2.93 -0.58 1.58; O -1.36 0.98 2.94; Zn 0.67 -2.16 -2.52; O -2.57 -1.55 1.60", "imaginary_wavenumber_cm⁻¹": 174}, "end": {"hydrogen_is": "H on metal", "hydrogen": [{"nearest_O_Å": 2.403, "its_metals": "Ga at 1.75 Å (4 O), Zn at 1.91 Å (4 O)", "Bader_charge_e": -0.46}]}, "end_over_the_start_eV": {"r²SCAN": 0.75, "HSE06": 0.94, "DD-PBE0": 0.97, "HISS": 1.23}, "barrier_eV": {"r²SCAN": 1.09, "HSE06": 1.2, "DD-PBE0": 1.22, "HISS": 1.38, "HSE06, relaxed": 1.18}, "barrier's_range_across_methods": {"eV": 0.29, "percent_of_their_mean": 24}, "zero-point_change_eV": -0.06, "rates": {"100 °C": {"prefactor_THz": 23.0, "log10_of_the_rate_per_second": {"HSE06": -2.8, "DD-PBE0": -3.1, "HISS": -5.2, "HSE06, relaxed": -2.6}, "range_in_decades": 2.6, "H's_rate_over_D's": 1.4}, "250 °C": {"prefactor_THz": 17.0, "log10_of_the_rate_per_second": {"HSE06": 1.7, "DD-PBE0": 1.5, "HISS": 0.0, "HSE06, relaxed": 1.9}, "range_in_decades": 1.9, "H's_rate_over_D's": 1.3}, "400 °C": {"prefactor_THz": 16.0, "log10_of_the_rate_per_second": {"HSE06": 4.2, "DD-PBE0": 4.0, "HISS": 2.9, "HSE06, relaxed": 4.3}, "range_in_decades": 1.5, "H's_rate_over_D's": 1.2}}, "notes": ["At the saddle, in r²SCAN, the highest filled level lies over the conduction edge or within 0.3 eV of it, so in a larger cell the band may take its electrons.", "At the end, relaxing in HSE06 led to another structure, with a move of 1.7 Å, so that has no value."]}]}], "note_on_the_runs": "A run of rough relaxations has up to four, with the time of all and the steps of the longest.", "run_times": ["rough r²SCAN relaxations of a search, in our DFT code, 12 runs (172 atoms): 118 to 564 s each on 8 vCPUs (AMD EPYC).", "rough r²SCAN bands, with their saddles and descents, in our DFT code, 45 runs (172 atoms): 142 to 2,504 s each on 8 vCPUs (AMD EPYC).", "r²SCAN saddle search and single point, in our DFT code, 6 runs (172 atoms): 237 to 385 s each on 8 vCPUs (AMD EPYC).", "single points in HSE06, DD-PBE0, HISS, with the search for lower states, in our DFT code, 10 runs (172 atoms): 39 to 107 s each on one H200.", "HSE06 saddle search and single point, in our DFT code, 5 runs (172 atoms): 29 to 45 s each on one H200.", "r²SCAN relaxation and single point, in our DFT code, 5 runs (172 atoms): 244 to 329 s each on 8 vCPUs (AMD EPYC).", "HSE06 relaxation and single point, in our DFT code, 5 runs (172 atoms): 22 to 33 s each on one H200.", "the whole cell's rough r²SCAN force constants, by finite differences, in our DFT code, 7 runs (172 atoms): 175 to 208 s each on one H200."]}